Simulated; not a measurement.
{"series": "F on C's site in 3C-SiC, at each charge, as a scatterer of heat", "what_changes": "the charge", "about": "These values are gathered from the members' own records, and the series may have further members that aren't given here. A pair of members is compared in the methods that have both. The methods disagree on it if two put it in opposite orders, each by more than any stated margin, and it's otherwise too close to tell if one is within that margin. Signs are counted likewise. A percentage is null where the mean size is within the margin. Agreement between methods doesn't show that they're right.", "quantities": [{"quantity": "the thermal resistivity that 1e20 defects per cm³ add at 300 K, in m K/kW", "methods_and_checks": ["Each value is from VASP's force constants in that method, our T-matrix for one defect, and phono3py's Boltzmann equation, with our own sum over the three lowest branches. HSE06 and PBEsol take part of their force constants from r²SCAN, so the three aren't independent. Scattering by free carriers is left out, and for dopants that give them the measured added resistivity is typically four times r²SCAN's. For other impurities r²SCAN's is typically off by a factor of 1.6, either way. Both missed our pass mark of 1.5. Defects nearly always lower the conductivity, so the tally of signs says little here."], "members": [{"member": "a charge of +3", "note": "It's rough in r²SCAN and HSE06, for a reason that its own record gives.", "r²SCAN": 3.07, "HSE06": 2.98}, {"member": "a charge of +2", "note": "It's rough in every method, for a reason that its own record gives.", "r²SCAN": 4.89, "HSE06": 4.16, "PBEsol": 3.86}, {"member": "a charge of +1", "note": "In r²SCAN the guest has moved 0.8 Å off the site of the C that it replaces, so it isn't a plain substitution.", "r²SCAN": 3.25, "HSE06": 3.24}], "agreement": {"all methods": {"on_each_member's_sign": {"agree": 3, "disagree": 0}, "on_each_pair's_order": {"agree": 3, "disagree": 0}}, "HSE06 against r²SCAN": {"on_each_member's_sign": {"agree": 3, "disagree": 0}, "on_each_pair's_order": {"agree": 3, "disagree": 0}, "mean_difference": -0.277, "mean_absolute_difference_as_percent_of_the_mean_size": 7.4, "mean_absolute_difference_in_changes_between_members_as_percent_of_their_mean_size": 39.6}}}, {"quantity": "the fall in the conductivity, as a mean over directions, at 300 K with 1e20 defects per cm³, in per cent", "methods_and_checks": ["Each value is from VASP's force constants in that method, our T-matrix for one defect, and phono3py's Boltzmann equation, with our own sum over the three lowest branches. HSE06 and PBEsol take part of their force constants from r²SCAN, so the three aren't independent. Scattering by free carriers is left out, and for dopants that give them the measured added resistivity is typically four times r²SCAN's. For other impurities r²SCAN's is typically off by a factor of 1.6, either way. Both missed our pass mark of 1.5. Defects nearly always lower the conductivity, so the tally of signs says little here."], "members": [{"member": "a charge of +3", "note": "It's rough in r²SCAN and HSE06, for a reason that its own record gives.", "r²SCAN": 59.4, "HSE06": 60.6}, {"member": "a charge of +2", "note": "It's rough in every method, for a reason that its own record gives.", "r²SCAN": 70.0, "HSE06": 68.3, "PBEsol": 64.1}, {"member": "a charge of +1", "note": "In r²SCAN the guest has moved 0.8 Å off the site of the C that it replaces, so it isn't a plain substitution.", "r²SCAN": 60.8, "HSE06": 62.6}], "agreement": {"margin": 1.0, "all methods": {"on_each_member's_sign": {"agree": 3, "disagree": 0}, "on_each_pair's_order": {"agree": 3, "disagree": 0}}, "HSE06 against r²SCAN": {"on_each_member's_sign": {"agree": 3, "disagree": 0}, "on_each_pair's_order": {"agree": 3, "disagree": 0}, "mean_difference": 0.433, "mean_absolute_difference_as_percent_of_the_mean_size": 2.5, "mean_absolute_difference_in_changes_between_members_as_percent_of_their_mean_size": 33.0}}}, {"quantity": "the guest's mean stiffness against being moved alone, as a change in per cent from that of the atom that it replaces", "methods_and_checks": ["Each value is from VASP's force constants in that method, our T-matrix for one defect, and phono3py's Boltzmann equation, with our own sum over the three lowest branches. HSE06 and PBEsol take part of their force constants from r²SCAN, so the three aren't independent. Scattering by free carriers is left out, and for dopants that give them the measured added resistivity is typically four times r²SCAN's. For other impurities r²SCAN's is typically off by a factor of 1.6, either way. Both missed our pass mark of 1.5."], "members": [{"member": "a charge of +3", "note": "It's rough in r²SCAN and HSE06, for a reason that its own record gives.", "r²SCAN": -86.0, "HSE06": -86.0}, {"member": "a charge of +2", "note": "It's rough in every method, for a reason that its own record gives.", "r²SCAN": -87.0, "HSE06": -88.0, "PBEsol": -91.0}, {"member": "a charge of +1", "note": "In r²SCAN the guest has moved 0.8 Å off the site of the C that it replaces, so it isn't a plain substitution.", "r²SCAN": -70.0, "HSE06": -71.0}], "agreement": {"margin": 2.0, "all methods": {"on_each_member's_sign": {"agree": 3, "disagree": 0}, "on_each_pair's_order": {"agree": 2, "disagree": 0, "too_close_to_tell": 1}}, "HSE06 against r²SCAN": {"on_each_member's_sign": {"agree": 3, "disagree": 0}, "on_each_pair's_order": {"agree": 2, "disagree": 0, "too_close_to_tell": 1}, "mean_difference": -0.667, "mean_absolute_difference_as_percent_of_the_mean_size": 0.8, "mean_absolute_difference_in_changes_between_members_as_percent_of_their_mean_size": 5.9}}}]}